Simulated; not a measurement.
{"material": "amorphous SiO₂/largely crystalline HfO₂ with an oxide layer of 75% Pa and 25% In", "family": "dipole layers between amorphous silica and largely crystalline hafnia", "design": {"dopant": "In", "codopant": "Pa", "share": 75}, "added_cations_1e14_per_cm2": {"In": 1.81, "Pa": 5.44}, "method": "Learned potentials made this structure. NEP89 quenched the two films, and PET-MAD relaxed them, and then, with every mass set to 25 u, melted the middle of the stack at 5000 K, held it at 3200 K for 4.5 ps, cooled it to 1400 K in 9 ps and then to 100 K, and relaxed it. r²SCAN at 500 eV (PAW, Γ point, dipole correction) then relaxed it for up to 12 steps, towards 0.12 eV/Å. Atoms tagged 0 stayed where the potentials put them, and those tagged 2 moved as one body. The undoped stacks' and crystalline oxides' values were calculated beforehand in the DFT code, with the same PAW files. A threshold shift is the vacuum step of a blank, which is the same stack with a layer of HfO₂, less this stack's.", "check_against_measurements": "This method missed its check: for six elements, differences between mean shifts were 0.32 V off, where 0.25 was allowed and predicting no change gives 0.44. That supports a large change's direction, and not its size. The other quantities are unchecked. No measured shift was compared for In. No measured shift was compared for Pa.", "limits": "There is no silicon channel, gate metal or fixed charge, and the layer was put at the interface by hand. The potentials have no explicit long-range electrostatics. PET-MAD's energies favour large dipoles more than r²SCAN's do, so it probably exaggerates differences between layers. The slab's free faces can set its gap. The melt's height is fixed by an assumed volume for each oxide, which the added thickness mostly repeats.", "note": "This is one small glass. Its step scatters from glass to glass by 0.6 to 1.2 V, depending on the layer, so only the mean of many is a prediction. A state's shares are as the DFT code divides it among the atoms, and another division would give other shares.", "zero_of_the_shifts": "The blank only adds HfO₂ to HfO₂, which should shift nothing, yet its vacuum step lies 0.26 ± 0.05 V from that of the stack with no layer, for an unknown cause. So the zero of these shifts is unsure by about that much, and those from the blank were mostly more negative than the measured ones. This layer's mean shift is negative from the blank and positive from the stack with no layer, so the calculation doesn't show which way it moves a threshold.", "threshold_shift_of_all_cells_V": {"mean": -0.176, "standard_error": 0.06, "cells": 127, "mean_from_the_stack_with_no_layer": 0.085}, "r2SCAN": {"vacuum_step_hafnia_less_silica_eV": -0.933, "slab_gap_eV": 2.71, "highest_filled_state_shares": {"Si": 0.0, "O": 0.95, "Hf": 0.05, "In": 0.0, "Pa": 0.0}, "lowest_empty_state_shares": {"Si": 0.0, "O": 0.12, "Hf": 0.01, "In": 0.01, "Pa": 0.87}, "threshold_shift_V": -0.9, "largest_force_left_eV_per_angstrom": 0.087, "dopants": {"In": {"effective_coordination_number": 5.67, "oxygen_bond_angstrom": 2.202, "share_of_its_oxygens_on_Si": 0.17, "share_of_its_oxygens_on_Hf": 0.58}, "Pa": {"effective_coordination_number": 5.57, "oxygen_bond_angstrom": 2.18, "share_of_its_oxygens_on_Si": 0.43, "share_of_its_oxygens_on_Hf": 0.46}}, "Si_O_Si_bridges": 40, "oxygens_on_one_Si": 16, "O_O_bonds": 0}, "structure_from_the_learned_potentials": {"cell_angstrom": [10.5, 10.5, 30.0], "elements": "Si O O O O Si O Si O O O O O O O O Si O O O O Si Si O Si Si Si Si O O O O O O O O O Si O O O Si Si O O O Si O Si Si Si Si O O Si O O O O O O O Si Si O O Si Si O Si O O Hf O O O Hf O O Hf O Hf Hf Hf O O O Hf Hf Hf O O O O O O O O O O O Hf O Hf Hf O O O Hf Hf O Hf O Hf O O O O O Hf Hf O O O O O Hf O O O O Hf Hf O Hf O O O O O O O Hf Hf O O O O O O O O O O O O O O In O In O Pa Pa Pa Pa O O Pa Pa", "tags": "11111001100110100000000001110111011111111100100110011011011010110000000121211111112121121212121212212222112111111121222221222111221221112222122211111111111111111111111111", "positions_angstrom": [[2.862, 10.356, 11.345], [3.538, 9.075, 12.153], [7.562, 9.886, 13.221], [2.515, 0.74, 12.649], [4.075, 0.311, 10.4], [8.188, 0.898, 6.988], [1.486, 5.811, 5.339], [2.463, 4.141, 13.632], [9.735, 5.153, 18.274], [5.612, 6.841, 7.335], [10.018, 4.666, 8.598], [5.355, 7.112, 11.357], [2.551, 8.268, 15.16], [2.063, 1.444, 7.959], [8.609, 9.004, 10.709], [3.98, 1.221, 6.01], [5.26, 0.381, 6.581], [0.76, 6.857, 7.654], [5.217, 0.581, 8.181], [10.128, 4.132, 6.092], [8.543, 2.496, 7.314], [6.962, 6.324, 8.134], [1.515, 7.2, 6.248], [6.756, 0.891, 6.176], [4.861, 9.972, 9.29], [8.811, 4.784, 16.98], [9.59, 2.112, 10.74], [4.778, 3.17, 14.832], [9.312, 0.175, 6.013], [2.039, 4.349, 12.097], [9.484, 4.82, 15.51], [6.276, 3.622, 15.252], [3.102, 7.544, 6.462], [10.161, 9.548, 12.938], [4.089, 5.01, 10.49], [9.019, 0.844, 11.59], [6.241, 9.436, 9.912], [7.665, 3.719, 12.087], [1.588, 10.444, 10.265], [10.254, 1.631, 9.342], [6.456, 5.567, 9.444], [4.211, 7.599, 12.425], [1.259, 4.335, 6.052], [4.125, 8.691, 8.596], [7.685, 6.441, 14.269], [7.865, 5.227, 7.268], [2.407, 1.551, 6.328], [10.22, 6.665, 13.793], [9.073, 5.579, 14.121], [0.943, 5.465, 8.475], [9.067, 4.085, 7.347], [7.723, 9.152, 9.338], [6.42, 4.692, 11.807], [0.387, 9.993, 7.878], [8.757, 9.821, 12.122], [4.824, 1.544, 14.636], [1.448, 0.438, 5.632], [8.386, 3.195, 10.697], [3.945, 3.653, 16.18], [7.754, 7.709, 8.567], [1.593, 5.737, 9.917], [8.077, 10.421, 8.333], [5.575, 5.603, 10.787], [2.646, 5.451, 11.104], [0.643, 8.482, 5.695], [5.111, 9.277, 6.256], [0.287, 9.986, 6.255], [4.492, 8.036, 7.14], [2.027, 2.975, 5.595], [0.948, 0.635, 8.879], [1.867, 4.512, 7.555], [2.889, 6.711, 12.086], [8.456, 9.695, 23.123], [7.359, 0.419, 16.487], [4.576, 9.688, 24.609], [2.225, 5.421, 14.592], [2.3, 9.853, 18.875], [4.077, 3.88, 13.58], [4.484, 4.292, 18.782], [9.289, 4.562, 20.283], [8.949, 8.725, 15.726], [0.474, 7.175, 18.623], [0.622, 0.934, 24.22], [7.36, 2.203, 18.987], [7.341, 0.946, 22.84], [5.251, 9.541, 15.504], [8.64, 9.766, 21.021], [5.873, 0.941, 24.233], [4.257, 7.836, 20.382], [3.214, 6.179, 23.129], [3.502, 9.693, 21.006], [1.767, 9.681, 24.647], [3.506, 5.951, 20.958], [4.576, 6.183, 24.61], [0.684, 6.927, 16.553], [1.768, 6.179, 24.647], [4.868, 7.433, 13.887], [7.021, 6.195, 24.661], [1.771, 2.68, 24.646], [0.482, 5.8, 20.279], [4.626, 4.439, 22.645], [0.624, 7.932, 24.224], [4.622, 0.936, 22.648], [0.623, 4.432, 24.223], [6.04, 4.398, 17.23], [0.664, 9.236, 17.765], [4.579, 2.691, 24.602], [7.095, 2.418, 12.872], [9.959, 1.035, 20.54], [7.661, 8.004, 20.428], [5.738, 2.339, 17.657], [5.177, 0.512, 20.672], [1.976, 3.061, 18.304], [3.654, 2.331, 17.748], [9.869, 0.946, 22.636], [3.347, 2.986, 21.006], [9.873, 7.94, 22.64], [4.626, 7.931, 22.651], [9.826, 9.695, 24.594], [5.873, 4.441, 24.235], [8.459, 6.195, 23.128], [1.182, 0.407, 20.044], [7.344, 7.943, 22.843], [7.022, 2.692, 24.655], [7.019, 9.692, 24.652], [1.215, 0.029, 14.978], [5.388, 4.517, 20.544], [1.677, 2.913, 14.309], [2.095, 0.931, 22.832], [9.827, 6.189, 24.602], [8.497, 2.642, 20.858], [8.457, 2.696, 23.124], [3.212, 9.682, 23.13], [2.026, 8.019, 19.633], [5.401, 10.12, 17.535], [7.119, 4.334, 19.354], [9.871, 4.443, 22.639], [2.1, 7.93, 22.839], [7.344, 4.448, 22.844], [2.096, 4.431, 22.834], [6.555, 0.334, 19.085], [9.829, 2.691, 24.596], [5.875, 7.939, 24.238], [3.212, 2.683, 23.125], [8.803, 4.46, 12.979], [6.718, 8.532, 17.387], [8.42, 6.213, 21.054], [9.032, 8.0, 18.923], [9.25, 1.611, 14.603], [0.314, 3.08, 20.409], [7.52, 5.802, 16.915], [3.972, 0.82, 19.121], [4.21, 8.72, 18.444], [3.392, 0.464, 16.861], [9.072, 1.001, 18.736], [2.232, 5.87, 18.188], [5.919, 6.587, 20.249], [5.946, 9.089, 20.695], [8.9, 9.714, 17.616], [5.04, 6.152, 16.481], [3.372, 10.34, 14.819], [0.269, 2.593, 11.714], [0.336, 8.407, 14.917], [7.195, 1.206, 14.593], [2.881, 6.372, 16.298], [6.492, 7.645, 15.471], [5.903, 2.443, 20.552], [8.072, 3.35, 17.27], [0.495, 1.36, 13.438], [2.064, 4.31, 20.028]]}, "structure_after_r2SCAN": {"cell_angstrom": [10.5, 10.5, 30.0], "elements": "Si O O O O Si O Si O O O O O O O O Si O O O O Si Si O Si Si Si Si O O O O O O O O O Si O O O Si Si O O O Si O Si Si Si Si O O Si O O O O O O O Si Si O O Si Si O Si O O Hf O O O Hf O O Hf O Hf Hf Hf O O O Hf Hf Hf O O O O O O O O O O O Hf O Hf Hf O O O Hf Hf O Hf O Hf O O O O O Hf Hf O O O O O Hf O O O O Hf Hf O Hf O O O O O O O Hf Hf O O O O O O O O O O O O O O In O In O Pa Pa Pa Pa O O Pa Pa", "tags": "11111001100110100000000001110111011111111100100110011011011010110000000121211111112121121212121212212222112111111121222221222111221221112222122211111111111111111111111111", "positions_angstrom": [[2.822, 10.266, 11.306], [3.467, 8.916, 11.982], [7.325, 9.905, 13.089], [2.405, 0.512, 12.68], [4.052, 0.289, 10.413], [8.188, 0.898, 6.988], [1.486, 5.811, 5.339], [2.25, 4.025, 13.464], [9.374, 5.046, 18.098], [5.612, 6.841, 7.335], [10.018, 4.666, 8.598], [5.287, 7.01, 11.275], [2.243, 8.12, 15.116], [2.063, 1.444, 7.959], [8.574, 8.937, 10.694], [3.98, 1.221, 6.01], [5.26, 0.381, 6.581], [0.76, 6.857, 7.654], [5.217, 0.581, 8.181], [10.128, 4.132, 6.092], [8.543, 2.496, 7.314], [6.962, 6.324, 8.134], [1.515, 7.2, 6.248], [6.756, 0.891, 6.176], [4.861, 9.972, 9.29], [8.473, 4.65, 16.801], [9.505, 2.06, 10.696], [4.539, 3.103, 14.677], [9.312, 0.175, 6.013], [1.89, 4.209, 11.908], [9.183, 4.712, 15.353], [6.023, 3.546, 15.128], [3.102, 7.544, 6.462], [9.93, 9.504, 12.992], [4.022, 4.904, 10.367], [8.93, 0.776, 11.51], [6.238, 9.44, 9.913], [7.569, 3.66, 11.988], [1.557, 10.414, 10.244], [10.25, 1.631, 9.324], [6.443, 5.523, 9.409], [4.142, 7.471, 12.342], [1.259, 4.335, 6.052], [4.125, 8.691, 8.596], [7.437, 6.38, 14.128], [7.865, 5.227, 7.268], [2.407, 1.551, 6.328], [9.985, 6.698, 13.782], [8.852, 5.571, 13.992], [0.943, 5.465, 8.475], [9.067, 4.085, 7.347], [7.711, 9.145, 9.322], [6.277, 4.568, 11.733], [0.387, 9.993, 7.878], [8.585, 9.783, 12.084], [4.614, 1.485, 14.485], [1.448, 0.438, 5.632], [8.286, 3.12, 10.601], [3.654, 3.614, 15.989], [7.754, 7.709, 8.567], [1.573, 5.798, 9.892], [8.077, 10.421, 8.333], [5.496, 5.506, 10.698], [2.602, 5.339, 11.028], [0.643, 8.482, 5.695], [5.111, 9.277, 6.256], [0.287, 9.986, 6.255], [4.492, 8.036, 7.14], [2.027, 2.975, 5.595], [0.948, 0.635, 8.879], [1.867, 4.512, 7.555], [2.864, 6.521, 12.083], [8.0, 9.585, 22.905], [7.022, 0.345, 16.41], [4.119, 9.578, 24.391], [1.924, 5.286, 14.425], [1.896, 9.741, 18.603], [3.876, 3.832, 13.417], [4.052, 4.153, 18.598], [8.875, 4.461, 20.122], [8.518, 8.54, 15.639], [0.066, 7.011, 18.466], [0.165, 0.823, 24.002], [6.963, 2.083, 18.808], [6.885, 0.836, 22.621], [5.037, 9.442, 15.366], [8.191, 9.653, 20.799], [5.416, 0.831, 24.015], [3.824, 7.726, 20.183], [2.757, 6.069, 22.91], [3.056, 9.594, 20.779], [1.31, 9.571, 24.429], [3.06, 5.836, 20.745], [4.119, 6.072, 24.392], [0.411, 6.767, 16.414], [1.311, 6.068, 24.429], [4.738, 7.364, 13.823], [6.564, 6.084, 24.443], [1.314, 2.569, 24.428], [0.084, 5.671, 20.108], [4.169, 4.328, 22.427], [0.167, 7.821, 24.006], [4.165, 0.826, 22.43], [0.166, 4.321, 24.005], [5.678, 4.316, 17.12], [0.242, 9.135, 17.419], [4.122, 2.58, 24.384], [7.051, 2.377, 12.83], [9.581, 0.958, 20.349], [7.212, 7.902, 20.209], [5.362, 2.245, 17.468], [4.73, 0.418, 20.48], [1.588, 2.922, 18.068], [3.281, 2.226, 17.512], [9.412, 0.835, 22.418], [2.944, 2.886, 20.785], [9.416, 7.83, 22.422], [4.169, 7.82, 22.433], [9.369, 9.584, 24.376], [5.416, 4.331, 24.017], [8.002, 6.084, 22.91], [0.754, 0.266, 19.761], [6.887, 7.832, 22.625], [6.565, 2.582, 24.437], [6.562, 9.582, 24.434], [0.982, -0.062, 14.904], [4.944, 4.388, 20.369], [1.535, 2.758, 14.156], [1.638, 0.821, 22.614], [9.37, 6.079, 24.384], [8.08, 2.543, 20.653], [8.0, 2.585, 22.906], [2.755, 9.572, 22.912], [1.589, 7.935, 19.384], [5.035, 10.021, 17.379], [6.684, 4.236, 19.137], [9.414, 4.333, 22.421], [1.643, 7.819, 22.62], [6.887, 4.338, 22.626], [1.639, 4.32, 22.615], [6.15, 0.238, 18.935], [9.373, 2.581, 24.378], [5.418, 7.828, 24.019], [2.755, 2.572, 22.907], [8.704, 4.502, 12.785], [6.368, 8.428, 17.384], [7.975, 6.104, 20.832], [8.692, 7.872, 18.771], [9.013, 1.423, 14.578], [-0.076, 2.976, 20.207], [7.204, 5.701, 16.73], [3.561, 0.712, 18.889], [3.785, 8.623, 18.237], [3.08, 0.358, 16.619], [8.683, 0.908, 18.574], [1.885, 5.724, 18.056], [5.476, 6.478, 20.038], [5.494, 8.987, 20.498], [8.482, 9.606, 17.52], [4.718, 6.091, 16.386], [3.18, 10.165, 14.621], [0.123, 2.509, 11.755], [0.031, 8.391, 14.997], [6.954, 1.149, 14.524], [2.562, 6.183, 16.169], [6.288, 7.512, 15.437], [5.494, 2.343, 20.363], [7.737, 3.235, 17.116], [0.279, 1.224, 13.416], [1.66, 4.182, 19.786]]}, "run_times": ["melt and quench of 2 cells with the learned potential PET-MAD, 64 runs (170 atoms): 4,447 to 6,312 s each on 4 vCPUs (AMD EPYC).", "r²SCAN relaxation, 128 runs (170 atoms): 335 to 3,341 s each on 16 vCPUs (AMD EPYC, Intel Xeon).", "HSE06 single point, 4 runs (170 atoms): 583 to 734 s each on 16 vCPUs (AMD EPYC)."]}